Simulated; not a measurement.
{"formula": "AlTeI", "space_group": "C2/m", "property": "effective masses", "method": {"name": "r²SCAN+rVV10 without spin–orbit coupling or phonons, as the bare bands' conductivity masses, averaged over each edge's carriers at 300 K", "program": "The DFT code and BoltzTraP2 26.3.1", "known_error": "In our tests against HSE06 with spin–orbit coupling, r²SCAN's mean masses were 8% off for the electrons of 12 semiconductors and 13% off for the holes of nine, which were mostly too light."}, "notes": ["A carrier's mass is the harmonic mean over directions.", "The distance to the next band is the least at one k-point, among the states within 0.1 eV of the edge.", "Spin–orbit coupling on its heavy atoms can change the masses markedly.", "Values are capped at 50 mₑ. A heavier mass is only rough, and the interpolation's noise can make it far too light.", "Coordinates of k are in the reciprocal axes of the conventional cell.", "The remaining notes are on the crystal's structure and ground state.", "The gap in r²SCAN+rVV10 is typically 20 to 30% too narrow, by our tests.", "With spin–orbit coupling a gap in r²SCAN+rVV10 is usually too narrow, so it needn't be nearer the real one than the gap without."], "caution": "The crystal's structure or ground state is in some doubt; see the notes after the results.", "structure": {"cell": {"a": 15.745, "b": 4.131, "c": 7.413, "beta": 116.35}, "sites": [["Al", "4i", 0.1798, 0, 0.0552], ["Te", "4i", 0.3686, 0, 0.1987], ["I", "4i", 0.1162, 0, 0.3092]], "relaxed_in": "r²SCAN+rVV10", "starting_structure": "a calculated one from the Open Quantum Materials Database"}, "values": {"electron_mass_mₑ": 0.36, "electron_masses_by_direction_mₑ": {"along b": 0.14, "along c": 0.85, "normal to the bc plane": "over 50"}, "electron_density_of_states_mass_mₑ": 1.4, "effective_density_of_conduction_states_at_300_K_per_cm3": 4.1e+19, "conduction_bottom_at": "zone-boundary point k = (1, 0, 0)", "distance_to_the_next_conduction_band_eV": 1.01, "hole_mass_mₑ": 0.86, "hole_masses_by_direction_mₑ": {"along b": 0.39, "at 13° from the normal to the ab plane": 2.1, "at 13° from a": 2.4}, "hole_density_of_states_mass_mₑ": 1.2, "effective_density_of_valence_states_at_300_K_per_cm3": 3.2e+19, "valence_top_at": "Γ", "distance_to_the_next_valence_band_eV": 0.08}, "ground_state": {"method": "r²SCAN+rVV10", "program": "dft", "energy_above_hull_meV_per_atom": 0, "magnetic_order": "none"}, "notes_on_the_results": {"notes": ["Electrons, whose edge lies at the zone-boundary point k = (1, 0, 0): 0.14 mₑ along b, 0.85 along c and 98 normal to the bc plane, with a harmonic mean of 0.36. Their density-of-states mass, with all bands and valleys, is 1.38 mₑ. At the edge's own wavevector, the next band lies 1.54 eV higher. Among the states within 0.1 eV of the edge, that vertical distance falls to about 1.01 eV.", "The remaining notes are on the crystal's structure and ground state.", "The crystal's relaxation moved far from the starting structure."]}, "run_times": {"this_property": ["r²SCAN+rVV10 single point with band energies, 2 runs (6 atoms, 48 k-points): 9 s (bands at 72 k-points) and 12 s (bands at 10 k-points) on 4 vCPUs.", "r²SCAN+rVV10 single point with band energies, 4 runs (6 atoms, 48 k-points): from 6 s (bands at 320 k-points) to 14 s (bands at 260 k-points) on 16 vCPUs, summing to 42 s.", "BoltzTraP2, band interpolation and Boltzmann transport (6 atoms, 4 bands, 568 irreducible k-points): 28 s on 4 vCPUs (AMD EPYC).", "Together these used 14 vCPU-minutes."]}}